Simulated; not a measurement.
{"formula": "TaIr2Cu", "space_group": "I4/mmm", "property": "relaxed structure and formation energy", "method": {"name": "r²SCAN", "program": "dft", "known_error": "On alloys and other crystals with few anions or none in our tests, it missed measured formation enthalpies by 0.05 eV per atom and volumes by 1.5% on average. Its competing phases and elements may have used any of our builds. Put on one zero, their energies agreed within 0.13 meV per atom in nine of ten, but about one magnetic run in fifty ended in another state."}, "notes": ["A learned potential took the relaxation's first steps, and DFT finished it. No distortion of lower symmetry was looked for, except any that an order of spins or orbitals brings, so the crystal may be unstable against one.", "The values with spin–orbit coupling rest on a further run, with no atom moved. All the others leave it out.", "The hull is built from a list of measured and predicted phases of these elements, in the same method. Most of those were relaxed by a learned potential and then loosely by DFT, which in a few left the potential's cell as it was.", "In our tests the cohesive energies of 22 transition metals missed by 0.4 eV per atom on average, and a compound carries its elements' errors in proportion.", "The states at the Fermi level are averaged over about 0.1 eV.", "The formation energy is relative to bcc Ta, fcc Ir and fcc Cu."], "values": {"formation_energy_eV_per_atom": -0.499, "energy_above_hull_meV_per_atom": 44, "cohesive_energy_eV_per_atom": 7.02, "band_gap_eV": 0.0, "states_at_fermi_level_per_eV_per_atom": 0.47, "unenhanced_sommerfeld_coefficient_mJ_per_K2_per_mol_of_atoms": 1.12, "density_g_per_cm3": 18.07, "volume_Å3_per_atom": 14.45, "magnetic_order": "none", "formation_energy_with_spin_orbit_eV_per_atom": -0.5, "band_gap_with_spin_orbit_eV": 0.0, "states_at_fermi_level_with_spin_orbit_per_eV_per_atom": 0.51, "dimensions_of_bonding": 3, "is_polar": false, "nearest_neighbours_Å": {"Ir–Cu": 2.69, "Ta–Ir": 2.69}, "neighbours": {"Ta": "8 Ir at 2.69 Å and 4 Cu at 2.83 Å [cuboctahedron]", "Ir": "4 Ta at 2.69 Å, 4 Cu at 2.69 Å and 4 Ir at 2.83 Å [cuboctahedron]", "Cu": "8 Ir at 2.69 Å and 4 Ta at 2.83 Å [cuboctahedron]"}, "lowest_mixture_of_other_formulas": [{"formula": "TaIr2", "space_group": "I4_1/amd", "share_of_atoms": 0.75, "formation_energy_eV_per_atom": -0.723, "structure_is_from": "our own calculations"}, {"formula": "Cu", "share_of_atoms": 0.25}], "energy_above_that_mixture_meV_per_atom": 44}, "structure": {"cell": {"a": 4.009, "c": 7.19}, "sites": [["Ta", "2a", 0, 0, 0], ["Ir", "4d", 0, 0.5, 0.25], ["Cu", "2b", 0, 0, 0.5]], "relaxed_in": "r²SCAN", "before_relaxation": {"source": "a calculated one from the Alexandria database", "space_group": "I4/mmm", "cell": {"a": 4.015, "c": 7.34}, "sites": [["Ta", "2a", 0, 0, 0], ["Ir", "4d", 0, 0.5, 0.25], ["Cu", "2b", 0, 0, 0.5]]}}, "notes_on_the_results": {"notes": ["Another structure of this formula, one built by analogy with a form of TaRh₂Cu, in space group Fm-3m, lies 39 meV per atom above the crystal.", "No lower state came from starting with parallel spins."]}, "run_times": {"relaxation_and_ground_state": ["The learned potential PET-MAD, first guess at the structure, which DFT may not use (4 atoms): 9 s on 4 vCPUs (Intel Xeon).", "r²SCAN single point, 4 runs (4 atoms): from 6 s (576 k-points, light settings) to 8 s (576 k-points, spin-polarised, light settings) on 4 vCPUs (AMD EPYC), summing to 28 s.", "r²SCAN relaxation (4 atoms, 9×9×9 k-mesh, 5 steps): 14 s on 4 vCPUs (AMD EPYC).", "r²SCAN relaxation (4 atoms, 3,888 k-points, 5 steps): 14 s on 16 vCPUs (AMD EPYC).", "r²SCAN single point with band energies (4 atoms, 800 k-points, bands at 301 k-points): 10 s on 4 vCPUs (AMD EPYC).", "r²SCAN single point with density of states (4 atoms, 14×14×14 k-mesh): 11 s on 4 vCPUs (AMD EPYC).", "r²SCAN+SOC single point with density of states (4 atoms, 14×14×14 k-mesh): 17 s on 16 vCPUs (AMD EPYC).", "Together these used 13 vCPU-minutes."]}}